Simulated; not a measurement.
{"formula": "Li2Ni2PdO6", "space_group": "C2/m", "property": "orbital make-up of the electronic states", "method": {"name": "r²SCAN+U (U = 2.4 eV on Ni), with Löwdin's projections of the states", "program": "our DFT code", "known_error": "In our tests on eleven compounds of Cr to Ni, VASP's U, which acts on other orbitals than our DFT code's, gave the d states 1 to 9 points more of the valence edge, in one made the lowest empty state another band's, and moved the d states' centre up by up to 0.4 eV and the anion's p down by up to 0.6 in the five where those were compared, while another choice of orbitals often changes a share by 10 to 60% of itself."}, "notes": ["Our DFT code projects the states on free atoms' orbitals, made orthogonal by Löwdin's method, and our own script averages over energy, so counts and shares are approximate.", "A shell's centre is the mean energy of the middle 80% of its filled states, over all its element's atoms, and its marks are the means around their 10% and 90% points. Its count includes its share of the bonds, so a formally empty shell has one too.", "What a shell has below the lowest energy that is counted, as in the 2s bands of N, O and F, is left out, so its count can be short.", "Energies are from the valence-band top, and states are counted down to −12 eV. A shell may have gaps between its marks, so its centre is a mean and needn't be a level. Weight in a distant band can pull a mark far out, and the centre too.", "The U lowers the filled states of the shell that it acts on and raises the empty ones, so these figures depend on its size.", "The shares of the highest filled and the lowest empty state are means over any states that are degenerate with them. Those within 0.3 eV can differ, since a flatter band nearby can outweigh that state.", "The rest of the states lies in shells that aren't named, such as most elements' outer s, or in no orbital, as between the atoms. Most metals' empty p shells aren't projected on, so their neighbours' counts and shares take in part of that weight.", "The remaining notes are on the crystal's structure and ground state.", "In our tests on oxides, the gap in r²SCAN with a U missed measured ones by 0.5 eV on average, and was about as often too wide as too narrow.", "r²SCAN+U can choose the wrong magnetic order, or give one to a crystal that really has none."], "caution": "The crystal's structure or ground state is in some doubt; see the notes after the results.", "values": {"filled_shells": {"Ni 3d": {"electrons_per_atom": 8.1, "centre_eV": -3.54, "lower_mark_eV": -5.9, "upper_mark_eV": -1.5}, "Pd 4d": {"electrons_per_atom": 7.9, "centre_eV": -4.03, "lower_mark_eV": -6.5, "upper_mark_eV": -1.0}, "O 2p": {"electrons_per_atom": 5.0, "centre_eV": -3.36, "lower_mark_eV": -6.1, "upper_mark_eV": -1.0}}, "shares_within_0.3_eV_of_the_valence_band_top_percent": {"O 2p": 68, "Ni 3d": 19, "Pd 4d": 11, "the rest": 3}, "shares_within_0.3_eV_of_the_conduction_band_bottom_percent": {"O 2p": 50, "Ni 3d": 42, "Pd 4d": 3, "the rest": 5}, "shares_of_the_highest_filled_state_percent": {"O 2p": 70, "Ni 3d": 17, "Pd 4d": 11, "the rest": 3}, "shares_of_the_lowest_empty_state_percent": {"O 2p": 46, "Ni 3d": 45, "Pd 4d": 3, "the rest": 6}}, "structure": {"cell": {"a": 5.171, "b": 8.571, "c": 5.127, "beta": 110.41}, "sites": [["Li", "4g", 0, 0.1809, 0], ["Ni", "4h", 0, 0.3364, 0.5], ["Pd", "2c", 0, 0, 0.5], ["O", "4i", 0.2645, 0, 0.2946], ["O", "8j", 0.2179, 0.1783, 0.7212]], "relaxed_in": "r²SCAN+U (U = 2.4 eV on Ni)", "starting_structure": "a calculated one from the Alexandria database"}, "ground_state": {"method": "r²SCAN+U", "program": "our DFT code", "energy_above_hull_meV_per_atom": 39, "magnetic_order": "antiferromagnetic"}, "notes_on_the_results": {"notes": ["The remaining notes are on the crystal's structure and ground state.", "The electrons with a U may settle in several states, and this is the lowest that a search found in this cell."]}, "run_times": {"this_property": ["Our DFT code, r²SCAN+U single point with density of states (22 atoms, 144 k-points, 1,008-point k-mesh for the density of states, spin-polarised): 1.7 min on 16 vCPUs (Intel Xeon)."]}}